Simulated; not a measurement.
{"formula": "IrSb", "space_group": "P6_3/mmc", "property": "phonon-limited electrical resistivity", "method": {"name": "Harmonic phonons and their coupling to the electrons by linear response in PBEsol, with spin–orbit coupling, and then the Boltzmann equation, whose result our own script scales to the converged plasma energy", "program": "dft", "known_error": "In our tests on 16 heavy metals it gave 0.6 to 1.3 times the measured resistivities, and typically 0.85 times."}, "notes": ["The mesh of phonons stands for a supercell 11 Å wide. The electrons' smearing of 0.4 eV, with which the phonons were calculated, can hide a weak charge-density wave. For the sums over the Fermi surface, the phonons and their coupling were interpolated onto a much denser mesh.", "The resistivity that is given without an axis is the inverse of the conductivity's mean over directions, the mean free path is a mean too, and the plasma energy a root mean square.", "The wire is a square one along the best of three directions at right angles, whose walls scatter every electron diffusely. Wires in other directions may differ: in our two tests on cubic metals, they gave up to 7% more in NiAl, and about twice as much in ReO₃.", "In our tests on 19 superconductors, which were without spin–orbit coupling, λ in PBEsol missed the value inferred from experiment by a factor of 1.4 on average.", "It's in PBEsol since we don't run r²SCAN's linear response with spin–orbit coupling."], "caution": "Some of these results are doubtful; see the notes after them.", "values": {"resistivity_300K_microohm_cm": 28, "resistivity_by_axis_300K_microohm_cm": {"a": 26, "c": 35}, "resistivity_rise_300K_percent_per_K": 0.34, "resistivity_77K_microohm_cm": 6.2, "resistivity_of_8nm_wire_along_best_of_three_axes_300K_microohm_cm": 37, "current_weighted_mean_free_path_300K_nm": 3.8, "drude_lifetime_300K_fs": 4.5, "electronic_thermal_conductivity_by_wiedemann_franz_300K_W_per_m_K": 26, "plasma_energy_eV": 6.2, "plasma_energy_by_axis_eV": {"a": 6.2, "c": 6.1}, "root_mean_square_fermi_speed_1e6_m_per_s": 0.75, "states_of_both_spins_at_fermi_level_per_eV_per_atom": 0.5, "electron_phonon_coupling_lambda": 0.95, "transport_electron_phonon_coupling": 0.95, "phonon_energy_below_which_half_of_the_transport_coupling_lies_meV": 6.8, "phonon_energy_below_which_half_of_the_resistivity_at_77K_lies_meV": 6.5}, "structure": {"cell": {"a": 4.029, "c": 5.561}, "sites": [["Ir", "2a", 0, 0, 0], ["Sb", "2c", "1/3", "2/3", 0.25]], "relaxed_in": "r²SCAN", "starting_structure": "a calculated one from the Materials Project"}, "ground_state": {"method": "r²SCAN", "program": "dft", "energy_above_hull_meV_per_atom": 95, "magnetic_order": "none"}, "notes_on_the_results": {"notes": ["The values aren't for the structure given, but for the one to which it relaxes again in PBEsol without spin–orbit coupling, where its volume is 1.3% smaller.", "In μΩ cm, the resistivity is 1207 times the transport coupling, λ_tr, over the square of the plasma energy in eV, times 0.99 for how fully 300 K excites the phonons, and times 0.97 for the rest: the current favours the states that scatter least, and the bands change within kT of the Fermi level. The rise with temperature and the value at 77 K are by Ziman's formula, which at 77 K lay 10 to 80% above the full Boltzmann equation in our tests.", "The mean free path isn't scaled to the converged plasma energy, and its convergence with the mesh for the Fermi surface wasn't checked. With an eighth of the points on the mesh for the Fermi surface, the resistivity comes out within 1%, and the wire's differs by under 1%. The full mesh's density of states is within 3% of the converged one. The phonons' own mesh wasn't refined. At q = (0.5, 0, 0) and q = (0.5, 0, 0.5) in the reciprocal axes of the cell that is given, where a distortion would double the primitive cell, the phonons are merely interpolated, so an instability there could be missed."]}, "run_times": {"this_property": ["PBEsol single point (4 atoms, 144 k-points): 3 s on 4 vCPUs (AMD EPYC 9R45).", "PBEsol relaxation (4 atoms, 567 k-points, 5 steps): 9 s on 4 vCPUs (Intel Xeon Platinum 8259CL).", "PBEsol relaxation (4 atoms, 3,468 k-points, 4 steps): 5 s on 16 vCPUs (AMD EPYC).", "PBEsol+SOC DFPT electron–phonon coupling with its ground state, Boltzmann resistivity and Eliashberg equations (4 atoms, 486 k-points, 18-point q-mesh, 9,216-point fine k- and q-mesh): 16 min on 60 vCPUs (Intel Xeon).", "Together these used 16 vCPU-hours."]}}